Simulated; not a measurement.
{"material": "Al2La", "structure_type": "C15", "space_group": "Fd-3m (227)", "method": "Plane-wave PAW DFT, on a perfect, fully ordered crystal. r²SCAN, PBEsol and RPBE each relaxed it at 0 K within its space group, and searched its primitive cell for a lower electronic or magnetic state. Each keeps its own lattice. The main method is r²SCAN, whose lattice and moments any further method takes, with no such search. Spin–orbit coupling is left out unless it's named. The linearised Boltzmann equation was solved with harmonic phonons and their couplings from density-functional perturbation theory. It leaves out thermal expansion, anharmonicity, defects, and scattering by other electrons or by spins. A mean resistivity is that of the mean conductivity. A mean free path is the Fermi surface's ρλ over the resistivity, unless it's weighted by the current.", "lab_check": "This method missed its lab check. At room temperature the main method differed from the measured phonon-limited resistivities of 10 compounds by a factor of 1.6 on average (7 too low). Studies of one compound can differ by 70%. It differed from 16 less certain values, most of which include defects' resistance, by a factor of 1.9 on average (15 too low).", "conventional_cell_by_method": {"r²SCAN": {"a_A": 8.1341}, "PBEsol": {"a_A": 8.0605}, "RPBE": {"a_A": 8.2126}}, "primitive_cell_in_r²SCAN": {"vectors_A": [[0.0, 4.0671, 4.0671], [4.0671, 0.0, 4.0671], [4.0671, 4.0671, 0.0]], "fractional_sites": [["La", 0.5, 0.5, 0.5], ["La", 0.75, 0.75, 0.75], ["Al", 0.125, 0.125, 0.125], ["Al", 0.625, 0.125, 0.125], ["Al", 0.125, 0.625, 0.125], ["Al", 0.125, 0.125, 0.625]]}, "doubts": ["Some of these results are doubtful; see the notes after them."], "by_method": {"r²SCAN": {"resistivity_uohm_cm": {"295 K": 51.3, "373 K": 65.9, "673 K": 114.0}, "at_295_K": {"mean_free_path_nm": 3.21, "current_weighted_mean_free_path_nm": 3.86}, "on_the_0_K_Fermi_surface": {"electron_phonon_coupling": 0.661, "transport_coupling": 0.635, "log_mean_phonon_meV": 15.0, "squared_plasma_energy_eV2": 14.3}}, "PBEsol": {"resistivity_uohm_cm": {"295 K": 49.9, "373 K": 63.5, "673 K": 109.0}, "at_295_K": {"mean_free_path_nm": 3.12, "current_weighted_mean_free_path_nm": 3.65}, "on_the_0_K_Fermi_surface": {"electron_phonon_coupling": 0.644, "transport_coupling": 0.623, "log_mean_phonon_meV": 14.4, "squared_plasma_energy_eV2": 14.0}}, "RPBE": {"resistivity_uohm_cm": {"295 K": 56.5, "373 K": 71.4, "673 K": 121.0}, "at_295_K": {"mean_free_path_nm": 2.87, "current_weighted_mean_free_path_nm": 3.4}, "on_the_0_K_Fermi_surface": {"electron_phonon_coupling": 0.705, "transport_coupling": 0.683, "log_mean_phonon_meV": 14.8, "squared_plasma_energy_eV2": 13.0}}, "r²SCAN with spin–orbit coupling": {"resistivity_uohm_cm": {"295 K": 52.1, "373 K": 66.8, "673 K": 115.0}, "at_295_K": {"mean_free_path_nm": 3.18, "current_weighted_mean_free_path_nm": 3.84}, "on_the_0_K_Fermi_surface": {"electron_phonon_coupling": 0.658, "transport_coupling": 0.632, "log_mean_phonon_meV": 15.0, "squared_plasma_energy_eV2": 14.1}}}, "mean_resistivity_at_295_K": {"range_across_methods_as_percent_of_their_mean": 13.0, "over_copper's_in_the_same_functional": {"r²SCAN": 31.0, "PBEsol": 30.8, "RPBE": 30.3, "r²SCAN with spin–orbit coupling": 31.4}}, "convergence_in_r²SCAN_at_295_K": {"meshes": {"electrons": [12, 12, 12], "phonons": [3, 3, 3], "scattering": [12, 12, 12]}, "compared_with": "only a scattering mesh of half the divisions", "largest_change_of_the_resistivity_along_an_axis_percent": 0.7}, "notes_on_the_results": {"doubts": ["By 673 K its mean free path is as short as 1.4 nm, or a few atomic spacings, where the Boltzmann equation is unreliable."]}, "run_times": ["r²SCAN relaxation of the crystal, with a search for lower electronic states, in the DFT code (6 atoms): 32 s on 16 vCPUs (AMD EPYC).", "PBEsol relaxation of the crystal, with a search for lower electronic states, in the DFT code (6 atoms): 29 s on 32 vCPUs (AMD EPYC).", "RPBE relaxation of the crystal, with a search for lower electronic states, in the DFT code (6 atoms): 28 s on 32 vCPUs (AMD EPYC).", "r²SCAN phonons and phonon-limited resistivity, in the DFT code, 2 runs (6 atoms): 357 to 462 s each on 32 vCPUs (AMD EPYC).", "PBEsol phonons and phonon-limited resistivity, in the DFT code, 2 runs (6 atoms): 229 to 259 s each on 32 vCPUs (AMD EPYC).", "RPBE phonons and phonon-limited resistivity, in the DFT code, 2 runs (6 atoms): 234 to 374 s each on 32 vCPUs (Intel Xeon).", "r²SCAN with spin–orbit coupling phonons and phonon-limited resistivity, in the DFT code, 2 runs (6 atoms): 1,573 to 1,880 s each on 32 vCPUs (AMD EPYC)."]}